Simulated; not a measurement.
{"formula": "CaBi2SnO8", "space_group": "Cmmm", "property": "spin–orbit splittings at the band edges", "method": {"name": "r²SCAN with spin–orbit coupling", "program": "dft", "known_error": "In our tests on 11 semiconductors with no atom heavier than tellurium, r²SCAN's split-off energies were typically 5% under the measured ones (in Carrier and Wei, arXiv:cond-mat/0403409), while its gaps are usually too narrow, and its spin splittings have had only one test against measurement (Sakano et al., arXiv:1205.3005)."}, "notes": ["The bands, and so the gap, were made self-consistent with spin–orbit coupling, with no atom moved.", "The crystal has an inversion, which with time reversal keeps every level twofold, so no band's spins are split.", "The remaining notes are on the crystal's structure and ground state.", "The ground state's two gaps alone don't show whether spin–orbit coupling has inverted the bands.", "The gap of an oxide of Zn, Cd, In or tetravalent Sn in r²SCAN is often half the real one."], "structure": {"cell": {"a": 6.79, "b": 7.122, "c": 6.729}, "sites": [["Ca", "2a", 0, 0, 0], ["Bi", "4l", 0, 0.5, 0.2515], ["Sn", "2d", 0, 0, 0.5], ["O", "4i", 0, 0.3181, 0], ["O", "4j", 0, 0.3016, 0.5], ["O", "8o", 0.1976, 0, 0.2716]], "relaxed_in": "r²SCAN", "starting_structure": "a calculated one from the Alexandria database"}, "values": {"r²SCAN_gap_without_the_coupling_eV": 0.07, "r²SCAN_gap_with_the_coupling_eV": 0.12, "valence_top_at": "Γ", "conduction_bottom_at": "Γ", "valence_spin_splitting_meV": 0, "valence_spin_splitting_coefficient_α_eV_Å": 0, "conduction_spin_splitting_meV": 0, "conduction_spin_splitting_coefficient_α_eV_Å": 0}, "ground_state": {"method": "r²SCAN", "program": "dft", "energy_above_hull_meV_per_atom": 71, "magnetic_order": "none"}, "notes_on_the_results": {"notes": ["Without the coupling, neither edge is a threefold level that lies clear of the other bands, so no split-off energy is given."]}, "run_times": {"this_property": ["r²SCAN+SOC single point with band energies (12 atoms, 192 k-points, with a search for the band edges over many further k-points): 15 s on 16 vCPUs (AMD EPYC)."]}}